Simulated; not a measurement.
{"material": "amorphous Mg₀.₈Si₀.₂O₁.₀₃N₀.₁₁ on 4H-SiC", "family": "amorphous insulators on GaN and silicon carbide", "design": {"channel": "4H-SiC", "host": "Mg", "guest": "Si", "share": 0.2, "nitrogen": 0.1}, "what": "one cell of amorphous Mg₀.₈Si₀.₂O₁.₀₃N₀.₁₁", "formula": "Mg48N6O63Si12", "method": "Quenched from the melt with the learned potential PET-MAD, which also gave the vibrations, and relaxed with its cell in r²SCAN (our DFT code). The gap with vibrations is from one snapshot, so its difference from the gap at rest is noisy. A gap is at Γ. It passes over one filled level for every 20 anions, and up to as many empty ones that are spread over fewer than ten atoms. The optical permittivity is from r²SCAN in VASP.", "check_against_measurements": {"summary": "Barriers for holes were compared with 18 photoemission values from three groups, mostly of simple oxides on GaN. A change of insulator within one group's values was 0.63 eV off, against 1.03 eV for predicting no change, but among the metal oxides alone it was hardly better than predicting no change. Barriers for electrons failed the same check (1.6 eV off, no better than no change), and oxynitrides, the interface's own dipole and the other properties are unchecked.", "properties": {"barrier for holes": {"bar": "missed, with an error in a change of 0.63 eV, where 0.5 was allowed and predicting no change gives 1.03", "least_change_taken_as_resolved": "0.65 eV"}}, "failed": {"barrier for electrons": "an error in a change of 1.63 eV, against a bar of 0.50 and 1.60 for predicting no change"}}, "known_limit": "Against 12 measured cases on GaN and SiC, ten of this method's conduction edges were within about 0.8 eV, as often high as low. MgO's was about 3 eV too low, and that of an oxide of Al and Ti 1.5 eV too high. So a change in the barrier for electrons between insulators was no better than predicting none.", "caveats": ["By our own rule, a cell is partly crystallised if its cations' strongest Bragg peak is over half a perfect crystal's. Glassy ones have 0.15 to 0.4 of it, and some lie between.", "The hybrid's gaps of these glasses can miss those of real films by about 2 eV either way. Silica's is 9.9 eV against a measured 8.9 (Afanas'ev and Stesmans, 2000), and MgO's barriers on GaN are 2.3 eV for holes and 0.1 for electrons, against a measured 1.2 and 2.8 (Supardan and colleagues, 2019)."], "quench_ps": 14.7, "partly_crystallised": false, "density_g_cm3": 2.8, "optical_permittivity_zz": 2.808, "gap_ev": {"r2scan": 3.342, "hse06": 4.254, "dielectric_dependent_pbe0": 5.893, "dielectric_dependent_pbe0_with_vibrations": 5.738}, "cations": {"Mg": {"anions_around": 4.5, "median_bond_angstrom": 2.022}, "Si": {"anions_around": 4.0, "median_bond_angstrom": 1.641}}, "largest_force_left_ev_angstrom": 0.053, "structure_from_learned_potential": {"lattice_angstrom": [[11.592, 0.0, 0.0], [0.0, 11.592, 0.0], [0.0, 0.0, 11.592]], "sites_fractional": [["N", 0.3651, 0.971, 0.3124], ["Mg", 0.6956, 0.5187, 0.117], ["Mg", 0.6822, 0.0958, 0.4084], ["O", 0.5848, 0.415, 0.0514], ["O", 0.0142, 0.3493, 0.0872], ["Mg", 0.4537, 0.7378, 0.605], ["Mg", 0.7563, 0.1202, 0.667], ["Mg", 0.0347, 0.6735, 0.9203], ["N", 0.2179, 0.2157, 0.2084], ["O", 0.2976, 0.8342, 0.0856], ["Si", 0.1541, 0.4996, 0.7359], ["Mg", 0.1932, 0.251, 0.8355], ["Si", 0.575, 0.0854, 0.9039], ["O", 0.3945, 0.5525, 0.4164], ["O", 0.9038, 0.7034, 0.2833], ["O", 0.4591, 0.0052, 0.9196], ["O", 0.0691, 0.8042, 0.0335], ["Mg", 0.3511, 0.7378, 0.9567], ["Mg", 0.3906, 0.9254, 0.7848], ["O", 0.6755, 0.6973, 0.4774], ["Mg", 0.4027, 0.969, 0.0842], ["O", 0.3548, 0.0167, 0.6445], ["O", 0.666, 0.4029, 0.7268], ["O", 0.9059, 0.7431, 0.715], ["O", 0.5577, 0.2223, 0.9202], ["Mg", 0.5952, 0.3802, 0.8798], ["Si", 0.5625, 0.7429, 0.1186], ["O", 0.7272, 0.8963, 0.5952], ["Si", 0.8069, 0.4114, 0.7071], ["Mg", 0.1877, 0.774, 0.6969], ["O", 0.0555, 0.441, 0.655], ["O", 0.5093, 0.6962, 0.9956], ["O", 0.6724, 0.0506, 1.0], ["Mg", 0.9761, 0.6032, 0.6308], ["Si", 0.8715, 0.2826, 0.488], ["O", 0.4234, 0.1465, 0.1132], ["Mg", 0.181, 0.0439, 0.6578], ["O", 0.9384, 0.9314, 0.4484], ["O", 0.225, 0.0594, 0.044], ["Mg", 0.6784, 0.588, 0.6183], ["Mg", 0.0145, 0.2751, 0.6824], ["O", 0.5561, 0.8844, 0.142], ["Mg", 0.1792, 0.9178, 0.9526], ["Mg", 0.4217, 0.3882, 0.4678], ["O", 0.6885, 0.91, 0.368], ["O", 0.2968, 0.7692, 0.564], ["O", 0.0857, 0.88, 0.6055], ["Mg", 0.5085, 0.8664, 0.3112], ["Mg", 0.2691, 0.8295, 0.2596], ["Mg", 0.8401, 0.5376, 0.3123], ["O", 0.6893, 0.6899, 0.1182], ["Mg", 0.8042, 0.9523, 0.9738], ["Si", 0.0811, 0.9228, 0.4702], ["Mg", 0.0649, 0.6794, 0.3396], ["O", 0.129, 0.8466, 0.3634], ["Mg", 0.5443, 0.649, 0.8117], ["O", 0.4881, 0.6975, 0.2344], ["O", 0.5897, 0.4153, 0.4649], ["Mg", 0.9933, 0.9398, 0.1133], ["O", 0.862, 0.5217, 0.1277], ["O", 0.8998, 0.0409, 0.7372], ["O", 0.1786, 0.2139, 0.6692], ["O", 0.1051, 0.6319, 0.7658], ["Si", 0.2821, 0.3263, 0.2814], ["O", 0.9548, 0.0243, 0.9702], ["Mg", 0.9783, 0.0976, 0.3841], ["O", 0.3011, 0.4322, 0.1908], ["Mg", 0.5691, 0.2459, 0.0955], ["Mg", 0.472, 0.1404, 0.6407], ["O", 0.5017, 0.8066, 0.7519], ["Mg", 0.4539, 0.5214, 0.0141], ["Mg", 0.6139, 0.3164, 0.5912], ["O", 0.2193, 0.3615, 0.4058], ["O", 0.0203, 0.4919, 0.2787], ["Si", 0.9956, 0.0752, 0.8422], ["O", 0.2142, 0.6721, 0.26], ["N", 0.0215, 0.2156, 0.8531], ["O", 0.7053, 0.6547, 0.7757], ["O", 0.8312, 0.3808, 0.3986], ["N", 0.631, 0.1649, 0.2545], ["O", 0.7605, 0.8581, 0.849], ["O", 0.8345, 0.1544, 0.441], ["O", 0.6168, 0.0621, 0.7695], ["O", 0.2734, 0.2781, 0.9847], ["O", 0.0139, 0.2772, 0.4805], ["Mg", 0.456, 0.1311, 0.2833], ["Mg", 0.5694, 0.5709, 0.3908], ["O", 0.4757, 0.4965, 0.8548], ["Mg", 0.0594, 0.188, 0.1174], ["Mg", 0.2184, 0.4434, 0.0251], ["Mg", 0.2, 0.0572, 0.2938], ["O", 0.5162, 0.8532, 0.4902], ["O", 0.0735, 0.5576, 0.0544], ["O", 0.0845, 0.6037, 0.4899], ["Mg", 0.0686, 0.4403, 0.4362], ["Mg", 0.4256, 0.4626, 0.7012], ["O", 0.8653, 0.4295, 0.8303], ["O", 0.5143, 0.5927, 0.643], ["O", 0.62, 0.1482, 0.5561], ["O", 0.4432, 0.3091, 0.625], ["O", 0.0303, 0.0608, 0.2263], ["Si", 0.289, 0.1792, 0.0822], ["O", 0.6762, 0.5055, 0.2776], ["Si", 0.8119, 0.7302, 0.8208], ["Si", 0.6578, 0.8362, 0.4889], ["Mg", 0.6407, 0.8938, 0.7428], ["Mg", 0.8545, 0.7122, 0.1123], ["O", 0.8303, 0.5184, 0.6172], ["O", 0.8726, 0.6886, 0.9394], ["Mg", 0.9829, 0.3643, 0.9186], ["N", 0.1431, 0.0564, 0.466], ["Mg", 0.1815, 0.6888, 0.1001], ["O", 0.2708, 0.5167, 0.6613], ["Mg", 0.347, 0.928, 0.4947], ["Mg", 0.3499, 0.5813, 0.2572], ["Mg", 0.1767, 0.2269, 0.5045], ["Mg", 0.6811, 0.011, 0.1659], ["N", 0.8354, 0.2846, 0.6315], ["O", 0.1581, 0.4259, 0.8563], ["O", 0.3016, 0.5919, 0.0235], ["O", 0.8288, 0.9036, 0.1448], ["O", 0.2676, 0.823, 0.8391], ["Mg", 0.8481, 0.8562, 0.3166], ["O", 0.1161, 0.0042, 0.8129], ["Mg", 0.26, 0.6104, 0.5083], ["O", 0.405, 0.2812, 0.336], ["Mg", 0.907, 0.8961, 0.6385], ["Mg", 0.6698, 0.3454, 0.3328], ["Si", 0.9937, 0.4782, 0.1419]]}, "structure_after_r2scan": {"lattice_angstrom": [[12.067, -0.268, -0.07], [-0.268, 11.435, 0.071], [-0.07, 0.071, 11.163]], "sites_fractional": [["N", 0.3654, 0.9706, 0.3103], ["Mg", 0.6999, 0.5191, 0.1097], ["Mg", 0.6784, 0.0983, 0.4118], ["O", 0.5834, 0.4141, 0.0536], ["O", 0.001, 0.3451, 0.0963], ["Mg", 0.4525, 0.7241, 0.5941], ["Mg", 0.7567, 0.1125, 0.6602], ["Mg", 0.0266, 0.6719, 0.9222], ["N", 0.2152, 0.2214, 0.2001], ["O", 0.2993, 0.829, 0.0889], ["Si", 0.1483, 0.5022, 0.73], ["Mg", 0.1926, 0.2532, 0.8352], ["Si", 0.5814, 0.0788, 0.9059], ["O", 0.3995, 0.5585, 0.4193], ["O", 0.9001, 0.703, 0.2915], ["O", 0.4666, 0.9985, 0.9241], ["O", 0.0758, 0.7995, 0.0402], ["Mg", 0.3548, 0.7361, 0.9563], ["Mg", 0.397, 0.9201, 0.7818], ["O", 0.6736, 0.7041, 0.4761], ["Mg", 0.3979, 0.9738, 0.0898], ["O", 0.3555, 0.0216, 0.6453], ["O", 0.68, 0.4068, 0.7347], ["O", 0.9016, 0.7473, 0.7117], ["O", 0.5629, 0.2166, 0.918], ["Mg", 0.5846, 0.3795, 0.8764], ["Si", 0.5668, 0.7412, 0.1155], ["O", 0.7258, 0.9095, 0.5934], ["Si", 0.8148, 0.4146, 0.7057], ["Mg", 0.1941, 0.765, 0.6861], ["O", 0.0579, 0.4336, 0.6435], ["O", 0.5062, 0.6929, 0.9935], ["O", 0.6778, 0.0494, 0.0044], ["Mg", 0.9723, 0.6116, 0.6303], ["Si", 0.8689, 0.2739, 0.4885], ["O", 0.4199, 0.1565, 0.118], ["Mg", 0.1842, 0.0408, 0.6564], ["O", 0.9425, 0.9288, 0.4507], ["O", 0.2374, 0.0558, 0.0413], ["Mg", 0.6757, 0.5806, 0.6171], ["Mg", 0.0101, 0.2633, 0.6861], ["O", 0.5561, 0.8824, 0.1417], ["Mg", 0.1856, 0.9116, 0.9524], ["Mg", 0.4319, 0.3964, 0.4728], ["O", 0.6895, 0.9176, 0.3607], ["O", 0.3032, 0.77, 0.5524], ["O", 0.0942, 0.8745, 0.6013], ["Mg", 0.4986, 0.8622, 0.3075], ["Mg", 0.2611, 0.833, 0.2641], ["Mg", 0.8398, 0.5343, 0.3204], ["O", 0.6883, 0.6928, 0.1084], ["Mg", 0.804, 0.9543, 0.9813], ["Si", 0.0811, 0.9239, 0.4636], ["Mg", 0.0583, 0.6789, 0.3367], ["O", 0.1178, 0.8529, 0.3453], ["Mg", 0.5446, 0.6452, 0.8147], ["O", 0.4993, 0.6879, 0.2366], ["O", 0.5922, 0.424, 0.4659], ["Mg", 0.9948, 0.9288, 0.1195], ["O", 0.8627, 0.5227, 0.1253], ["O", 0.9142, 0.0506, 0.7289], ["O", 0.1706, 0.2125, 0.6693], ["O", 0.0972, 0.6311, 0.7632], ["Si", 0.2798, 0.3276, 0.2841], ["O", 0.955, 0.0133, 0.972], ["Mg", 0.9782, 0.1027, 0.3821], ["O", 0.3221, 0.4307, 0.1898], ["Mg", 0.5669, 0.2445, 0.0966], ["Mg", 0.4745, 0.1439, 0.6452], ["O", 0.4996, 0.8009, 0.7478], ["Mg", 0.447, 0.5084, 0.0263], ["Mg", 0.6121, 0.3237, 0.5986], ["O", 0.2075, 0.3723, 0.3988], ["O", 0.012, 0.498, 0.287], ["Si", 0.0024, 0.0701, 0.8459], ["O", 0.2181, 0.6664, 0.2765], ["N", 0.0311, 0.212, 0.8753], ["O", 0.7022, 0.6593, 0.7772], ["O", 0.8239, 0.3675, 0.3941], ["N", 0.623, 0.169, 0.2581], ["O", 0.7652, 0.8645, 0.8459], ["O", 0.8319, 0.1387, 0.4515], ["O", 0.621, 0.0546, 0.7688], ["O", 0.2836, 0.2847, 0.977], ["O", 0.0059, 0.2699, 0.4735], ["Mg", 0.4532, 0.1359, 0.2934], ["Mg", 0.5741, 0.5792, 0.3775], ["O", 0.4689, 0.4906, 0.8604], ["Mg", 0.0509, 0.1832, 0.0907], ["Mg", 0.2187, 0.4421, 0.0263], ["Mg", 0.1917, 0.061, 0.2843], ["O", 0.5205, 0.856, 0.4879], ["O", 0.0738, 0.5518, 0.056], ["O", 0.0844, 0.6131, 0.495], ["Mg", 0.0657, 0.4427, 0.4486], ["Mg", 0.4097, 0.4652, 0.7055], ["O", 0.886, 0.4422, 0.8245], ["O", 0.5164, 0.5839, 0.6448], ["O", 0.617, 0.1579, 0.557], ["O", 0.4479, 0.3134, 0.6358], ["O", 0.0293, 0.0646, 0.2195], ["Si", 0.2917, 0.1836, 0.0797], ["O", 0.6837, 0.5098, 0.2764], ["Si", 0.8108, 0.7354, 0.8202], ["Si", 0.6563, 0.8432, 0.4859], ["Mg", 0.6397, 0.8858, 0.7441], ["Mg", 0.8479, 0.7133, 0.1176], ["O", 0.8295, 0.5228, 0.6073], ["O", 0.8727, 0.6952, 0.9421], ["Mg", 0.9912, 0.3695, 0.9195], ["N", 0.1409, 0.0603, 0.4602], ["Mg", 0.1855, 0.6836, 0.1024], ["O", 0.2647, 0.5281, 0.661], ["Mg", 0.3557, 0.93, 0.4952], ["Mg", 0.354, 0.5871, 0.2535], ["Mg", 0.1699, 0.2309, 0.4997], ["Mg", 0.6774, 0.0084, 0.1767], ["N", 0.839, 0.2838, 0.6368], ["O", 0.1548, 0.4275, 0.8554], ["O", 0.3027, 0.5905, 0.0304], ["O", 0.8313, 0.8989, 0.1501], ["O", 0.2708, 0.8207, 0.8344], ["Mg", 0.8437, 0.854, 0.3239], ["O", 0.1152, 0.001, 0.8156], ["Mg", 0.2547, 0.6153, 0.4835], ["O", 0.3859, 0.2738, 0.3577], ["Mg", 0.9122, 0.9022, 0.6338], ["Mg", 0.6671, 0.3473, 0.3332], ["Si", 0.9868, 0.4765, 0.1456]]}, "run_times": ["r²SCAN and HSE06 on the channel's crystal in our DFT code (8 atoms): 8 s on 16 vCPUs (Intel Xeon).", "melt, quench and vibrations of the glass with PET-MAD, 6 runs (129 atoms): 1,455 to 1,826 s each on 4 vCPUs (Intel Xeon).", "r²SCAN relaxation of the glass in our DFT code, 6 runs (129 atoms): 192 to 346 s each on 16 vCPUs (Intel Xeon).", "levels of the glass in our DFT code, once with HSE06 and twice with dielectric-dependent PBE0, 6 runs (129 atoms): 408 to 715 s each on 16 vCPUs (Intel Xeon).", "melt and quench of the insulator on the channel with PET-MAD, 10 runs (297 atoms): 570 to 1,697 s each on 16 vCPUs (AMD EPYC, Intel Xeon).", "r²SCAN relaxation of the stack in our DFT code, 10 runs (393 atoms): 175 to 640 s each on 16 vCPUs (Intel Xeon)."]}